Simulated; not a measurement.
{"series": "Scattering at the faces of NiSi (MnP type), flat and bare", "what_changes": "the face", "about": "These values are gathered from the members' own records, and the series may have further members that aren't given here. A pair of members is compared in the methods that have both. The methods disagree on it if two put it in opposite orders, each by more than any stated margin, and it's otherwise too close to tell if one is within that margin. Signs are counted likewise. A percentage is null where the mean size is within the margin. Agreement between methods doesn't show that they're right.", "quantities": [{"quantity": "drift_lost", "methods_and_checks": ["Plane-wave PAW DFT in the DFT code gave the probabilities with which the face reflects each Bloch state at the Fermi level of a half-infinite crystal into each other one. Boltzmann's equation then gave what that costs a current along the face, with the crystal's own band velocities and one mean free path for all states. Nothing is fitted. Each face is flat, and was relaxed in r²SCAN in its smallest repeat. All methods share those structures. Faces and their endings were chosen by their geometry, and not by their energies. drift_lost is 0 for a face that keeps every electron's velocity along it, and 1 for a diffuse one, and it passes 1 where electrons are turned back. One minus it is the specularity that gives a thick film the same resistivity under Fuchs' boundary condition on this crystal's own Fermi surface. That isn't the one that the free-electron formula would fit, nor the share that keeps its wavevector. The added resistivity times the thickness is for one such face on a film that is much thicker than the mean free path, and doesn't depend on that path. Both are means over the current's directions in the face, unless one is named. A point defect's cross-section is the rise in drift_lost over the flat bare face's, times the area for each defect. The atoms are frozen. Left out are roughness on scales beyond the cell, any conduction by surface states or by a covering layer itself, collisions while an electron lingers at the face, and a thin film's own quantised bands. This method missed its lab check. The main method differed from 14 measured rises in resistivity of thin single-crystal films, of 6 elemental metals, by a factor of 1.8 on average (all too low), with a guessed roughness or cover and the other face diffuse. In the one magnet it was over fourfold too low. It differed from 12 measured effects of covering or roughening a face by a factor of 2.0 on average, and on differences between one metal's covers did hardly better than predicting none. Nearly all of those measurements are from one laboratory. No compound has a firm check. Earlier calculations of scattering at faces missed too. For adsorbates in eight small cells, a cutoff of 570 eV, a thicker slab and a denser self-consistent mesh each moved drift_lost by at most 1.5%, four times the summed k-points by at most 3% (but one bare face's by 7%), and a deeper and finer relaxation by at most 6%. Cells 1.5 times as wide moved it by at most 3% for four rough faces and by +13% for an oxidised one, and raised four lone adsorbates' cross-sections by 0 to 23%. A smearing of 0.2 eV can itself change a face's reflections. Quantum wave packets, in tight-binding models fitted to DFT, were run on wide unrelaxed films 4 to 10 nm thick, with a lifetime of 15 fs. Their rise over the bulk's resistivity was the following multiple of this model's for the same finite film: 1.07 to 1.4 for rough Cu(111) and Cu(100), 1.4 to 1.6 for rough Rh(111), 1.6 to 2.4 for rough Mo(100), 0.8 to 0.9 for flat Cu(111), 1.2 to 1.3 for flat Rh(111), and 1.6 to 1.9 for flat Mo(100). On flat Cu(100) they gave a rise of 2 to 4%, where this model gives under 0.5%."], "members": [{"member": "NiSi(001), ending in Si that lies 0.59 Å above the next layer, of Ni", "note": "In this cell the flat bare face is unreconstructed, though in a wider one it reconstructs, and its drift_lost in r²SCAN is then 0.43 at the Fermi level.", "r²SCAN": 0.219, "PBEsol": 0.235, "LAK": 0.205}, {"member": "NiSi(001), ending in Si that lies 0.93 Å above the next layer, of Si", "r²SCAN": 0.219, "PBEsol": 0.235, "LAK": 0.213}, {"member": "NiSi(100), ending in Si that lies 0.73 Å above the next layer, of Si", "r²SCAN": 0.327, "PBEsol": 0.323, "LAK": 0.33}, {"member": "NiSi(100), ending in Si that lies 0.87 Å above the next layer, of Ni", "r²SCAN": 0.343, "PBEsol": 0.349, "LAK": 0.33}, {"member": "NiSi(101), ending in Ni that lies 0.21 Å above the next layer, of Si", "r²SCAN": 0.488, "PBEsol": 0.478, "LAK": 0.493}, {"member": "NiSi(101), ending in Si that lies 0.63 Å above the next layer, of Si (cut 1)", "r²SCAN": 0.431, "PBEsol": 0.436, "LAK": 0.425}, {"member": "NiSi(010)", "note": "Its own record has a doubt.", "r²SCAN": 0.37, "PBEsol": 0.366, "LAK": 0.379}, {"member": "NiSi(011), ending in Si that lies 0.78 Å above the next layer, of Ni", "r²SCAN": 0.9, "PBEsol": 0.926, "LAK": 0.89}], "agreement": {"margin": 0.02, "all methods": {"on_each_member's_sign": {"agree": 8, "disagree": 0}, "on_each_pair's_order": {"agree": 25, "disagree": 0, "too_close_to_tell": 3}}, "PBEsol against r²SCAN": {"on_each_member's_sign": {"agree": 8, "disagree": 0}, "on_each_pair's_order": {"agree": 25, "disagree": 0, "too_close_to_tell": 3}, "mean_difference": 0.00637, "mean_absolute_difference_as_percent_of_the_mean_size": 2.6, "mean_absolute_difference_in_changes_between_members_as_percent_of_their_mean_size": 6.4}, "LAK against r²SCAN": {"on_each_member's_sign": {"agree": 8, "disagree": 0}, "on_each_pair's_order": {"agree": 26, "disagree": 0, "too_close_to_tell": 2}, "mean_difference": -0.004, "mean_absolute_difference_as_percent_of_the_mean_size": 2.0, "mean_absolute_difference_in_changes_between_members_as_percent_of_their_mean_size": 4.5}}}, {"quantity": "one face's added resistivity times the film's thickness, in µΩ cm nm", "methods_and_checks": ["Plane-wave PAW DFT in the DFT code gave the probabilities with which the face reflects each Bloch state at the Fermi level of a half-infinite crystal into each other one. Boltzmann's equation then gave what that costs a current along the face, with the crystal's own band velocities and one mean free path for all states. Nothing is fitted. Each face is flat, and was relaxed in r²SCAN in its smallest repeat. All methods share those structures. Faces and their endings were chosen by their geometry, and not by their energies. drift_lost is 0 for a face that keeps every electron's velocity along it, and 1 for a diffuse one, and it passes 1 where electrons are turned back. One minus it is the specularity that gives a thick film the same resistivity under Fuchs' boundary condition on this crystal's own Fermi surface. That isn't the one that the free-electron formula would fit, nor the share that keeps its wavevector. The added resistivity times the thickness is for one such face on a film that is much thicker than the mean free path, and doesn't depend on that path. Both are means over the current's directions in the face, unless one is named. A point defect's cross-section is the rise in drift_lost over the flat bare face's, times the area for each defect. The atoms are frozen. Left out are roughness on scales beyond the cell, any conduction by surface states or by a covering layer itself, collisions while an electron lingers at the face, and a thin film's own quantised bands. This method missed its lab check. The main method differed from 14 measured rises in resistivity of thin single-crystal films, of 6 elemental metals, by a factor of 1.8 on average (all too low), with a guessed roughness or cover and the other face diffuse. In the one magnet it was over fourfold too low. It differed from 12 measured effects of covering or roughening a face by a factor of 2.0 on average, and on differences between one metal's covers did hardly better than predicting none. Nearly all of those measurements are from one laboratory. No compound has a firm check. Earlier calculations of scattering at faces missed too. For adsorbates in eight small cells, a cutoff of 570 eV, a thicker slab and a denser self-consistent mesh each moved drift_lost by at most 1.5%, four times the summed k-points by at most 3% (but one bare face's by 7%), and a deeper and finer relaxation by at most 6%. Cells 1.5 times as wide moved it by at most 3% for four rough faces and by +13% for an oxidised one, and raised four lone adsorbates' cross-sections by 0 to 23%. A smearing of 0.2 eV can itself change a face's reflections. Quantum wave packets, in tight-binding models fitted to DFT, were run on wide unrelaxed films 4 to 10 nm thick, with a lifetime of 15 fs. Their rise over the bulk's resistivity was the following multiple of this model's for the same finite film: 1.07 to 1.4 for rough Cu(111) and Cu(100), 1.4 to 1.6 for rough Rh(111), 1.6 to 2.4 for rough Mo(100), 0.8 to 0.9 for flat Cu(111), 1.2 to 1.3 for flat Rh(111), and 1.6 to 1.9 for flat Mo(100). On flat Cu(100) they gave a rise of 2 to 4%, where this model gives under 0.5%."], "members": [{"member": "NiSi(001), ending in Si that lies 0.59 Å above the next layer, of Ni", "note": "In this cell the flat bare face is unreconstructed, though in a wider one it reconstructs, and its drift_lost in r²SCAN is then 0.43 at the Fermi level.", "r²SCAN": 3.86, "PBEsol": 4.07, "LAK": 3.68}, {"member": "NiSi(001), ending in Si that lies 0.93 Å above the next layer, of Si", "r²SCAN": 3.87, "PBEsol": 4.08, "LAK": 3.82}, {"member": "NiSi(100), ending in Si that lies 0.73 Å above the next layer, of Si", "r²SCAN": 7.78, "PBEsol": 7.53, "LAK": 7.82}, {"member": "NiSi(100), ending in Si that lies 0.87 Å above the next layer, of Ni", "r²SCAN": 8.17, "PBEsol": 8.12, "LAK": 7.81}, {"member": "NiSi(101), ending in Ni that lies 0.21 Å above the next layer, of Si", "r²SCAN": 13.13, "PBEsol": 12.72, "LAK": 13.27}, {"member": "NiSi(101), ending in Si that lies 0.63 Å above the next layer, of Si (cut 1)", "r²SCAN": 11.59, "PBEsol": 11.62, "LAK": 11.45}, {"member": "NiSi(010)", "note": "Its own record has a doubt.", "r²SCAN": 8.03, "PBEsol": 7.95, "LAK": 8.25}, {"member": "NiSi(011), ending in Si that lies 0.78 Å above the next layer, of Ni", "r²SCAN": 20.26, "PBEsol": 20.57, "LAK": 20.1}], "agreement": {"margin": 0.3, "all methods": {"on_each_member's_sign": {"agree": 8, "disagree": 0}, "on_each_pair's_order": {"agree": 24, "disagree": 0, "too_close_to_tell": 4}}, "PBEsol against r²SCAN": {"on_each_member's_sign": {"agree": 8, "disagree": 0}, "on_each_pair's_order": {"agree": 25, "disagree": 0, "too_close_to_tell": 3}, "mean_difference": -0.00375, "mean_absolute_difference_as_percent_of_the_mean_size": 2.0, "mean_absolute_difference_in_changes_between_members_as_percent_of_their_mean_size": 4.8}, "LAK against r²SCAN": {"on_each_member's_sign": {"agree": 8, "disagree": 0}, "on_each_pair's_order": {"agree": 24, "disagree": 0, "too_close_to_tell": 4}, "mean_difference": -0.0613, "mean_absolute_difference_as_percent_of_the_mean_size": 1.7, "mean_absolute_difference_in_changes_between_members_as_percent_of_their_mean_size": 3.7}}}]}